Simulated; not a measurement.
{"formula": "Mo2Se3S", "space_group": "P3m1", "property": "self-trapping of a carrier as a small polaron", "of": {"carrier": "electron"}, "method": {"name": "r²SCAN+rVV10 supercell at one k-point, searched from several distortions in PBEsol, with the carrier's self-interaction avoided by taking its energy from an orbital of the distorted, neutral cell and its forces from a run with a twentieth of it", "program": "VASP 6.6.1, with our DFT code for the permittivities", "known_error": "In 34 cases in oxides and halides, of which only three were free holes, it agreed with measurement on whether a carrier traps itself."}, "notes": ["A starting distortion around a single atom was calculated for Mo, and for no other element.", "Only a few of the crystal's bonds and sites were distorted, so a trap elsewhere isn't ruled out."], "caution": "The crystal's structure or ground state is in some doubt; see the notes after the results.", "structure": {"cell": {"a": 3.271, "c": 12.923}, "sites": [["Mo", "1a", 0, 0, 0], ["Mo", "1b", "1/3", "2/3", 0.4902], ["Se", "1a", 0, 0, 0.361], ["Se", "1a", 0, 0, 0.6193], ["Se", "1b", "1/3", "2/3", 0.8699], ["S", "1b", "1/3", "2/3", 0.117]], "relaxed_in": "r²SCAN+rVV10", "starting_structure": "a calculated one from the Open Quantum Materials Database"}, "values": {"trapping_energy_eV": 0.0}, "ground_state": {"method": "r²SCAN+rVV10", "program": "our DFT code", "energy_above_hull_meV_per_atom": 7, "magnetic_order": "none"}, "notes_on_the_results": {"notes": ["The supercell has 54 atoms, and its images lie 9.8 Å apart. In that cell, at one mean-value k-point, away from Γ, VASP relaxed three starting distortions with PBEsol, in which none bound the electron, and then the likeliest of them with r²SCAN+rVV10. In r²SCAN+rVV10, at that k-point, the undistorted cell's lowest empty orbital is 93% on Mo, counting only what lies within spheres about the atoms, which would miss much of it if it is s-like.", "No self-trapped electron was found. From the likeliest starting structure it spread too far to count as localised in both functionals, even when the forces that it exerts on the atoms were artificially increased. So the trapping energy is given as 0. A large polaron, wider than the cell, isn't ruled out.", "The remaining notes are on the crystal's structure and ground state.", "At its size, the gap in r²SCAN+rVV10 is typically 20 to 40% too narrow, by our tests, and can be under half the real one."]}, "run_times": {"this_property": ["Our DFT code, r²SCAN single point, 2 runs (6 atoms): 4 s (98 k-points) and 7 s (432 k-points) on 4 vCPUs (AMD EPYC).", "Our DFT code, r²SCAN single point with band energies, 2 runs (6 atoms, 225 k-points): 5 s (bands at 12 k-points) and 13 s (bands at 123 k-points) on 4 vCPUs (AMD EPYC).", "Our DFT code, r²SCAN DFPT Γ-point phonons, permittivity and Born charges with their ground state (6 atoms, 225 k-points, 225-point k-mesh for the density and further k-points of its own for the field's response): 28 s on 16 vCPUs (AMD EPYC)."]}}